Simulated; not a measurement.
{"formula": "Ba(OH)I·4H2O", "space_group": "P-1", "property": "quasiparticle band gap", "method": {"name": "G₀W₀ from r²SCAN, without phonons or spin–orbit coupling, but for the values that name the coupling", "program": "dft", "known_error": "In our tests on 25 oxides such as SnO₂, CaO and LaAlO₃, G₀W₀ from r²SCAN missed 12 measured band gaps by 0.4 eV on average, either way, and lay 0.3 above 13 edges of absorption."}, "notes": ["For the gap with spin–orbit coupling, each band edge is moved as the coupling moves it in r²SCAN.", "Excitons absorb light below this gap: by some tens of meV in a covalent semiconductor, by up to several tenths of an eV in an oxide, and by 1 to 4 eV where molecular ions or separate groups, such as NO₂⁻ or VO₄³⁻, hold them.", "The DFT code gives the quasiparticle levels, and our own scripts extrapolate them in plane waves and k-points and interpolate them onto a denser mesh of k-points.", "Coordinates of k are in the reciprocal axes of the conventional cell."], "caution": "Some of these results are doubtful; see the notes after them.", "values": {"band_gap_eV": 6.38, "gap_type": "direct, or nearly so", "valence_top_at": "Γ", "conduction_bottom_at": "Γ", "least_direct_gap_eV": 6.38, "numerical_error_eV": 0.06, "quasiparticle_weight_at_valence_top": 0.82, "quasiparticle_weight_at_conduction_bottom": 0.87, "gap_between_the_same_states_in_r²SCAN_eV": 4.23, "gap_between_the_same_states_with_bare_exchange_eV": 10.7, "band_gap_with_spin_orbit_eV": 6.21, "least_direct_gap_with_spin_orbit_eV": 6.21}, "structure": {"cell": {"a": 6.23, "b": 8.002, "c": 8.017, "alpha": 90.59, "beta": 107.17, "gamma": 90.56}, "sites": [["Ba", "2i", 0.1742, 0.0402, 0.2804], ["O", "2i", 0.159, 0.8455, 0.571], ["O", "2i", 0.1859, 0.8377, 0.9948], ["O", "2i", 0.2118, 0.1741, 0.8356], ["O", "2i", 0.4423, 0.1636, 0.603], ["O", "2i", 0.4921, 0.1821, 0.1502], ["H", "2i", 0.1297, 0.7301, 0.5309], ["H", "2i", 0.1476, 0.2856, 0.8231], ["H", "2i", 0.1609, 0.7239, 0.0264], ["H", "2i", 0.297, 0.8395, 0.6757], ["H", "2i", 0.3156, 0.8293, 0.9426], ["H", "2i", 0.3226, 0.1723, 0.9574], ["H", "2i", 0.3596, 0.1678, 0.6916], ["H", "2i", 0.4712, 0.2998, 0.1698], ["H", "2i", 0.5035, 0.276, 0.6033], ["I", "2i", 0.1667, 0.4978, 0.2855]], "relaxed_in": "r²SCAN+rVV10", "starting_structure": "a measured one from the Crystallography Open Database"}, "ground_state": {"method": "r²SCAN+rVV10", "program": "dft", "energy_above_hull_meV_per_atom": 0, "band_gap_eV": 4.1, "band_gap_with_spin_orbit_eV": 3.94, "magnetic_order": "none"}, "notes_on_the_results": {"notes": ["G₀W₀ starts from r²SCAN without rVV10, whose gap on this structure is 4.22 eV.", "Other k-points, in another valley or along a flat band, lie so near an edge in energy that whether the gap is direct is too close to tell. Taken at face value, the valence band is about as high at a point near k = (−0.24, 0.07, 0.15) as at Γ.", "On 18 k-points, with the screening and the empty bands cut off at 100 eV, G₀W₀'s gap is an unconverged 6.21 eV. Extrapolating the mesh, from 8 and 18 points, changes that by −0.01 eV. Extrapolating the basis, by runs with harder PAW files and cutoffs of up to 260 eV on a coarser mesh, and by a remainder that is fitted to higher cutoffs in small cells, changes it by +0.17 eV. The numerical error is about ±0.06 eV, mostly from the basis."]}, "run_times": {"this_property": ["G₀W₀@r²SCAN quasiparticle energies with their ground state, 3 runs (32 atoms): from 18 s (8 k-points, 933 bands, 100 eV screening cutoff) to 73 s (2 k-points, 3,701 bands, 260 eV screening cutoff) on 16 vCPUs (Intel Xeon), summing to 2.1 min.", "G₀W₀@r²SCAN quasiparticle energies with their ground state, 3 runs (32 atoms, 2 k-points): from 17 s (933 bands, 100 eV screening cutoff) to 1.8 min (1,904 bands, 165 eV screening cutoff) on 4 vCPUs (Intel Xeon), summing to 2.8 min.", "r²SCAN+rVV10 single point with band energies, 2 runs (32 atoms, 24 k-points): 6 s (bands at 10 k-points) and 8 s (bands at 1 k-point) on 16 vCPUs (Intel Xeon).", "r²SCAN single point, 2 runs (32 atoms): 7 s (24 k-points) and 15 s (120 k-points) on 16 vCPUs (AMD EPYC).", "r²SCAN single point with band energies, 3 runs (32 atoms, 24 k-points): from 8 s (bands at 15 k-points) to 15 s (bands at 102 k-points) on 16 vCPUs (AMD EPYC), summing to 34 s.", "r²SCAN+SOC single point with band energies (32 atoms, 24 k-points, with a search for the band edges over many further k-points): 43 s on 16 vCPUs (Intel Xeon).", "r²SCAN single point with band energies (32 atoms, 24 k-points, bands at 1 k-point): 19 s on 16 vCPUs (Intel Xeon).", "Together these used 80 vCPU-minutes."]}}